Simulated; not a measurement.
{"material": "AgMg(110) on Ga₂O₃(11−20) (corundum structure)", "family": "metal films on ceramics with which they would react", "design": {"metal": "AgMg(110)", "substrate": "alpha-Ga2O3(11-20)"}, "interface": "AgMg(110) on Ga₂O₃(11−20) (corundum structure)", "metal_structure": "caesium chloride", "model": "A clean film on a clean face, at 0 K. It is strained to a common cell with at least six of its atoms to a layer, and never to a smaller one or a multiple of that, even where the two lattices match, so it usually meets the face at many different sites. The work of adhesion is the work to part them, or twice the metal's surface energy if that is less. The contact angle follows from it by the Young–Dupré equation.", "method": "r²SCAN+rVV10 with PAW at 450 eV, in the DFT code. The learned potential PET-MAD searched for the face's reconstruction and the film's placing, and DFT relaxed the lowest that it found, with the ceramic's lower half held and the film's outer layers rigid. There is no dipole correction. Each material's crystal and surface energy, and an insulator's band edges, were calculated once beforehand, and aren't among this design's timed runs.", "check_against_measurements": {"summary": "This method failed its check. On 45 pairs that would react, changes in the work of adhesion were 1.3 J/m² from those of liquid drops, mostly read at second hand, where 0.45 was allowed and predicting none gives 0.94. Under half of the large changes had the right sign. The drops' works were divided by 0.78, for temperature. A real drop lies on the products of its reaction, while this film lies on the unreacted crystal. The angle was not scored, and the height and any barrier are unchecked.", "properties": {}}, "warnings": ["A barrier below about 1 eV may be no barrier at all, since r²SCAN's Fermi level stops near its own conduction edge, which lies up to 0.8 eV below HSE06's.", "The film is perfectly ordered, and none of its elements is let gather at a face. Its contact angle is only formal."], "caution": "Some of these results are doubtful; see the notes after them.", "work_of_adhesion_J_per_m2": 1.69, "work_to_part_J_per_m2": 1.69, "work_to_part_before_sides_relax_J_per_m2": 3.17, "work_to_part_by_PET_MAD_J_per_m2": 1.58, "given_back_as_sides_relax_J_per_m2": {"film": 0.1, "ceramic": 1.37}, "contact_angle_degrees": 56, "metal_surface_energy_J_per_m2": 1.09, "ceramic_surface_energy_mean_of_both_faces_J_per_m2": 1.89, "first_layer_above_highest_ceramic_atom_angstrom": 1.7, "first_layer_to_nearest_ceramic_atom": {"Ag–O": {"least_angstrom": 2.35, "mean_angstrom": 2.73, "film_atoms": 5, "film_atoms_near_the_least": 2, "near_means_within_angstrom": 0.35}, "Ag–Ga": {"least_angstrom": 2.77, "mean_angstrom": 3.24, "film_atoms": 5, "film_atoms_near_the_least": 2, "near_means_within_angstrom": 0.35}, "Mg–O": {"least_angstrom": 1.94, "mean_angstrom": 2.0, "film_atoms": 5, "film_atoms_near_the_least": 5, "near_means_within_angstrom": 0.35}, "Mg–Ga": {"least_angstrom": 2.81, "mean_angstrom": 3.03, "film_atoms": 5, "film_atoms_near_the_least": 3, "near_means_within_angstrom": 0.35}}, "in_the_top_angstrom_of_a_cell_of_the_bare_face": "3 O and 4 Ga", "area_angstrom2": 77.0, "film_principal_strains": [0.0699, -0.0585], "angle_as_laid_between_film_shortest_in_plane_bond_and_face_shortest_repeat_degrees": 32.7, "k_mesh": [3, 3, 1], "electron_barrier_with_HSE06_edges_eV": 0.51, "ceramic_HSE06_gap_on_its_mesh_eV": 4.76, "barrier_range_over_the_middle_atoms_eV": 0.6, "barrier_definition": "The bulk's HSE06 conduction edge, lined up on the electrostatic potential at the slab's middle atoms, less the slab's r²SCAN+rVV10 Fermi level. The range is the span of those atoms' line-ups. That span is between single sites of a thin, relaxed slab, and isn't the mean's error. In 173 test designs the innermost atoms alone moved the mean by at most about 0.25 eV.", "bulk_HSE06_and_r2SCAN_edges_seconds_on_16_CPUs": 32, "crystals": ["AgMg is indexed in Pm-3m, with a = 3.288 Å, as DFT relaxed it. It started from the Crystallography Open Database's entry 1509456, which PET-MAD relaxed first."], "structure_relaxed_by_PET_MAD": {"cell_angstrom": [[-6.801, 5.29, 0.0], [-7.752, -5.29, 0.0], [0.0, 0.0, 29.214]], "elements": ["O", "O", "O", "O", "O", "O", "Ga", "Ga", "Ga", "Ga", "Ga", "Ga", "Ga", "Ga", "O", "O", "O", "O", "O", "O", "O", "O", "O", "O", "O", "O", "Ga", "Ga", "Ga", "Ga", "Ga", "Ga", "Ga", "Ga", "O", "O", "O", "O", "O", "O", "O", "O", "O", "O", "O", "O", "Ga", "Ga", "Ga", "Ga", "Ga", "Ga", "Ga", "Ga", "O", "O", "O", "O", "O", "O", "O", "O", "O", "O", "O", "O", "Ga", "Ga", "Ga", "Ga", "Ga", "Ga", "Ga", "Ga", "O", "O", "O", "O", "O", "O", "Mg", "Mg", "Mg", "Mg", "Mg", "Ag", "Ag", "Ag", "Ag", "Ag", "Mg", "Mg", "Mg", "Mg", "Mg", "Ag", "Ag", "Ag", "Ag", "Ag", "Mg", "Mg", "Mg", "Mg", "Mg", "Ag", "Ag", "Ag", "Ag", "Ag", "Mg", "Mg", "Mg", "Mg", "Mg", "Ag", "Ag", "Ag", "Ag", "Ag"], "positions_angstrom": [[-2.686, 0.122, 5.504], [-9.963, 0.122, 5.504], [-4.162, 2.652, 5.604], [-4.638, -2.638, 5.604], [-6.798, 3.568, 5.5], [-7.274, -1.722, 5.5], [-2.669, 1.766, 6.456], [-9.946, 1.766, 6.456], [-8.388, -0.619, 6.34], [-1.111, -0.619, 6.34], [-11.469, -0.894, 6.15], [-4.193, -0.894, 6.15], [-6.005, 2.159, 6.355], [-6.481, -3.13, 6.355], [-10.149, -1.77, 7.215], [-2.872, -1.77, 7.215], [-8.414, -3.926, 6.819], [-7.938, 1.364, 6.819], [-5.316, 0.319, 6.999], [-12.593, 0.319, 6.999], [-5.347, 2.706, 8.026], [-5.823, -2.584, 8.026], [-8.029, -0.769, 8.222], [-7.554, 4.52, 8.222], [-2.886, 0.899, 8.183], [-10.162, 0.899, 8.183], [-5.84, 4.209, 8.942], [-6.316, -1.08, 8.942], [-4.634, 1.17, 8.854], [-11.911, 1.17, 8.854], [-8.69, -4.136, 8.789], [-8.215, 1.153, 8.789], [-9.929, -1.094, 8.963], [-2.652, -1.094, 8.963], [-11.702, -0.803, 9.644], [-4.425, -0.803, 9.644], [-6.49, 0.803, 9.644], [-6.966, -4.486, 9.644], [-9.334, -2.645, 9.865], [-8.858, 2.645, 9.865], [-1.869, -0.023, 10.462], [-9.128, -0.029, 10.484], [-4.207, 1.836, 10.702], [-11.472, 1.822, 10.681], [-6.198, 3.437, 10.719], [-6.727, -1.882, 10.667], [-2.456, 1.514, 11.368], [-9.715, 1.512, 11.387], [-8.445, -1.562, 11.386], [-7.962, 3.765, 11.394], [-12.097, -1.513, 11.364], [-4.865, -1.561, 11.339], [-6.035, 1.494, 11.438], [-6.536, -3.788, 11.439], [-10.422, -1.918, 12.171], [-3.156, -1.878, 12.167], [-8.333, -3.499, 12.138], [-7.798, 1.87, 12.149], [-5.46, -0.056, 12.325], [-12.646, 0.004, 12.425], [-5.251, 2.619, 13.202], [-5.82, -2.682, 13.016], [-8.125, -0.89, 13.126], [-7.543, 4.534, 13.03], [-2.89, 0.742, 13.41], [-9.998, 0.892, 13.317], [-13.527, -0.97, 13.8], [-6.323, -0.903, 13.758], [-4.245, 1.7, 14.531], [-11.679, 1.416, 14.224], [-8.73, -4.217, 13.839], [-8.258, 1.504, 13.925], [-9.899, -1.183, 13.836], [-3.042, -1.121, 13.86], [-11.522, -0.816, 14.781], [-4.667, -1.059, 14.837], [-6.928, 0.609, 14.824], [-7.599, -5.152, 15.108], [-9.273, -2.696, 14.839], [-8.733, 3.054, 14.928], [-11.161, 0.002, 16.572], [-15.429, -1.125, 16.322], [-11.76, 3.126, 16.476], [-16.517, 2.206, 16.685], [-20.993, 0.976, 16.654], [-16.993, -3.461, 17.067], [-13.702, 1.355, 17.008], [-18.2, 0.19, 16.994], [-14.916, 4.263, 17.086], [-12.502, -2.347, 16.95], [-8.617, 0.507, 19.252], [-13.148, -0.537, 19.079], [-17.584, -1.595, 19.099], [-14.377, 2.646, 19.224], [-18.787, 1.57, 19.248], [-11.516, 1.599, 18.975], [-15.881, 0.424, 18.771], [-20.308, -0.663, 18.848], [-17.238, 3.788, 18.905], [-14.839, -2.566, 18.769], [-10.913, -0.01, 21.39], [-15.374, -1.068, 21.39], [-12.083, 3.164, 21.39], [-16.544, 2.106, 21.39], [-21.006, 1.048, 21.39], [-17.02, -3.183, 21.39], [-13.729, 1.048, 21.39], [-18.19, -0.01, 21.39], [-14.899, 4.222, 21.39], [-12.559, -2.125, 21.39], [-8.683, 0.519, 23.714], [-13.144, -0.538, 23.714], [-17.605, -1.596, 23.714], [-14.314, 2.635, 23.714], [-18.775, 1.577, 23.714], [-11.498, 1.577, 23.714], [-15.96, 0.519, 23.714], [-20.421, -0.538, 23.714], [-17.13, 3.693, 23.714], [-14.79, -2.654, 23.714]]}, "structure_relaxed_by_DFT": {"cell_angstrom": [[-6.801, 5.29, 0.0], [-7.752, -5.29, 0.0], [0.0, 0.0, 29.214]], "elements": ["O", "O", "O", "O", "O", "O", "Ga", "Ga", "Ga", "Ga", "Ga", "Ga", "Ga", "Ga", "O", "O", "O", "O", "O", "O", "O", "O", "O", "O", "O", "O", "Ga", "Ga", "Ga", "Ga", "Ga", "Ga", "Ga", "Ga", "O", "O", "O", "O", "O", "O", "O", "O", "O", "O", "O", "O", "Ga", "Ga", "Ga", "Ga", "Ga", "Ga", "Ga", "Ga", "O", "O", "O", "O", "O", "O", "O", "O", "O", "O", "O", "O", "Ga", "Ga", "Ga", "Ga", "Ga", "Ga", "Ga", "Ga", "O", "O", "O", "O", "O", "O", "Mg", "Mg", "Mg", "Mg", "Mg", "Ag", "Ag", "Ag", "Ag", "Ag", "Mg", "Mg", "Mg", "Mg", "Mg", "Ag", "Ag", "Ag", "Ag", "Ag", "Mg", "Mg", "Mg", "Mg", "Mg", "Ag", "Ag", "Ag", "Ag", "Ag", "Mg", "Mg", "Mg", "Mg", "Mg", "Ag", "Ag", "Ag", "Ag", "Ag"], "positions_angstrom": [[-2.686, 0.122, 5.504], [-9.963, 0.122, 5.504], [-4.162, 2.652, 5.604], [-4.638, -2.638, 5.604], [-6.798, 3.568, 5.5], [-7.274, -1.722, 5.5], [-2.669, 1.766, 6.456], [-9.946, 1.766, 6.456], [-8.388, -0.619, 6.34], [-1.111, -0.619, 6.34], [-11.469, -0.894, 6.15], [-4.193, -0.894, 6.15], [-6.005, 2.159, 6.355], [-6.481, -3.13, 6.355], [-10.149, -1.77, 7.215], [-2.872, -1.77, 7.215], [-8.414, -3.926, 6.819], [-7.938, 1.364, 6.819], [-5.316, 0.319, 6.999], [-12.593, 0.319, 6.999], [-5.347, 2.706, 8.026], [-5.823, -2.584, 8.026], [-8.029, -0.769, 8.222], [-7.554, 4.52, 8.222], [-2.886, 0.899, 8.183], [-10.162, 0.899, 8.183], [-5.84, 4.209, 8.942], [-6.316, -1.08, 8.942], [-4.634, 1.17, 8.854], [-11.911, 1.17, 8.854], [-8.69, -4.136, 8.789], [-8.215, 1.153, 8.789], [-9.929, -1.094, 8.963], [-2.652, -1.094, 8.963], [-11.702, -0.803, 9.644], [-4.425, -0.803, 9.644], [-6.49, 0.803, 9.644], [-6.966, -4.486, 9.644], [-9.334, -2.645, 9.865], [-8.858, 2.645, 9.865], [-1.856, -0.012, 10.428], [-9.113, -0.018, 10.456], [-4.196, 1.836, 10.665], [-11.459, 1.826, 10.643], [-6.208, 3.437, 10.671], [-6.737, -1.88, 10.635], [-2.466, 1.497, 11.394], [-9.71, 1.514, 11.392], [-8.448, -1.564, 11.393], [-7.952, 3.774, 11.392], [-12.099, -1.524, 11.378], [-4.873, -1.572, 11.349], [-6.023, 1.52, 11.449], [-6.529, -3.782, 11.443], [-10.391, -1.893, 12.133], [-3.141, -1.863, 12.132], [-8.324, -3.493, 12.116], [-7.792, 1.887, 12.125], [-5.471, -0.047, 12.283], [-12.646, 0.012, 12.363], [-5.2, 2.669, 13.078], [-5.776, -2.659, 12.946], [-8.115, -0.904, 13.131], [-7.503, 4.552, 12.998], [-2.895, 0.738, 13.317], [-9.97, 0.916, 13.291], [-13.476, -0.933, 13.787], [-6.318, -0.872, 13.741], [-4.279, 1.708, 14.503], [-11.624, 1.476, 14.235], [-8.735, -4.222, 13.817], [-8.244, 1.551, 13.922], [-9.902, -1.176, 13.831], [-3.054, -1.103, 13.838], [-11.551, -0.752, 14.704], [-4.681, -1.062, 14.784], [-6.828, 0.716, 14.716], [-7.572, -5.112, 15.067], [-9.37, -2.728, 14.781], [-8.723, 3.105, 14.88], [-11.179, -0.033, 16.563], [-15.409, -1.104, 16.308], [-11.821, 3.171, 16.478], [-16.523, 2.214, 16.658], [-21.042, 0.967, 16.612], [-17.006, -3.466, 17.014], [-13.753, 1.34, 17.016], [-18.185, 0.195, 16.983], [-14.948, 4.273, 17.06], [-12.555, -2.353, 16.931], [-8.675, 0.519, 19.212], [-13.157, -0.542, 19.039], [-17.604, -1.595, 19.053], [-14.358, 2.665, 19.192], [-18.806, 1.585, 19.215], [-11.529, 1.601, 18.957], [-15.903, 0.454, 18.807], [-20.337, -0.606, 18.853], [-17.238, 3.752, 18.915], [-14.851, -2.586, 18.792], [-10.926, -0.0, 21.338], [-15.388, -1.058, 21.338], [-12.096, 3.173, 21.338], [-16.558, 2.116, 21.338], [-21.019, 1.058, 21.338], [-17.033, -3.174, 21.338], [-13.742, 1.058, 21.338], [-18.203, -0.0, 21.338], [-14.912, 4.231, 21.338], [-12.572, -2.116, 21.338], [-8.696, 0.529, 23.663], [-13.157, -0.529, 23.663], [-17.618, -1.587, 23.663], [-14.327, 2.644, 23.663], [-18.788, 1.586, 23.663], [-11.512, 1.586, 23.663], [-15.973, 0.529, 23.663], [-20.434, -0.529, 23.663], [-17.143, 3.702, 23.663], [-14.803, -2.645, 23.663]]}, "notes_on_the_results": {"warnings": ["The ceramic's top, from which the height is taken, is at its highest O, and 0.27 Å above the bare face's. Of the atoms in its outer 1 Å, 1 of 6 O has risen by 0.27 Å, 1 of 8 Ga has risen by 0.35 Å and 3 of 8 Ga have sunk by 0.14 to 0.21 Å. The rest have kept their heights within 0.1 Å.", "Relaxed from where they part, the two sides would give 1.77 J/m². The work to part is less, since a side lies lower when it's relaxed as it was first made.", "By PET-MAD's energies of known phases, these two would react, by 0.56 eV an atom. This is their contact before any new phase has grown."]}, "run_times": ["search of a film's placings with PET-MAD (120 atoms): 156 s on 16 vCPUs (AMD EPYC).", "r²SCAN+rVV10 relaxation of a slab, 6 runs (40 to 120 atoms): 103 to 1,487 s each on 16 vCPUs (AMD EPYC, Intel Xeon).", "r²SCAN+rVV10 levels of a slab (120 atoms): 130 s on 16 vCPUs (Intel Xeon)."]}